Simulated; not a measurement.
{"formula": "LaSc5Zn4", "space_group": "P4/mmm", "property": "plasma frequency and Fermi velocity", "method": {"name": "r²SCAN", "program": "The DFT code and BoltzTraP2 26.3.1", "known_error": "In our tests on 28 metals, its plasma frequencies missed the measured ones by 13% in the median and were mostly too high, most of all in the magnets Fe and FeSn, at 1.7 and 2.6 times the measured."}, "notes": ["BoltzTraP2 interpolated the bands from 675 irreducible k-points. The sums over the Fermi surface are at 300 K, without spin–orbit coupling. The plasma frequency is Drude's, unscreened. All electrons are taken to have one mean free path λ, which isn't calculated. Correlations that make electrons heavier are left out."], "structure": {"cell": {"a": 3.35, "c": 18.63}, "sites": [["La", "1a", 0, 0, 0], ["Sc", "1d", 0.5, 0.5, 0.5], ["Sc", "2h", 0.5, 0.5, 0.1457], ["Sc", "2h", 0.5, 0.5, 0.3223], ["Zn", "2g", 0, 0, 0.2327], ["Zn", "2g", 0, 0, 0.4105]], "relaxed_in": "r²SCAN", "starting_structure": "a calculated one from the Alexandria database"}, "values": {"plasma_frequency_eV": 3.52, "rms_fermi_velocity_1e5_m_per_s": 3.3, "resistivity_times_mean_free_path_1e-16_ohm_m2": 14.6, "lowest_plasma_frequency_eV": 1.98, "highest_plasma_frequency_eV": 4.07, "resistivity_times_mean_free_path_along_best_axis_1e-16_ohm_m2": 11.3, "resistivity_times_mean_free_path_along_worst_axis_1e-16_ohm_m2": 34.9}, "ground_state": {"method": "r²SCAN", "program": "dft", "energy_above_hull_meV_per_atom": 32, "magnetic_order": "none"}, "notes_on_the_results": {"notes": ["The plasma frequency is 4.07 eV in the ab plane and 1.98 along c, with a root mean square of 3.52. On their own k-mesh, these sums have 0.91 states per eV and atom at the Fermi level.", "The resistivity times λ is 11.3 × 10⁻¹⁶ Ω m² in the ab plane and 34.9 along c, with a harmonic mean of 14.6."]}, "run_times": {"this_property": ["r²SCAN single point with band energies (10 atoms, 288 k-points, bands at 56 k-points): 18 s on 4 vCPUs (AMD EPYC).", "r²SCAN single point with band energies, 6 runs (10 atoms, 288 k-points): from 12 s (bands at 120 k-points) to 24 s (bands at 675 k-points) on 16 vCPUs (AMD EPYC), summing to 1.9 min.", "BoltzTraP2, band interpolation and Boltzmann transport, 4 runs (10 atoms, 10 bands): from 4 s (56 irreducible k-points) to 5 s (675 irreducible k-points) on 4 vCPUs (AMD EPYC), summing to 17 s.", "Together these used 34 vCPU-minutes."]}}